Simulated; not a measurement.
{"formula": "AcPa2O6", "space_group": "P-3m1", "property": "relaxed structure and formation energy", "method": {"name": "r²SCAN", "program": "dft", "known_error": "On compounds of Pa to Cm in our tests, with or without rVV10, it missed over 50 measured formation enthalpies by 0.07 to 0.08 eV per atom and 147 volumes by 2.2% on average."}, "notes": ["A learned potential took the relaxation's first steps, and DFT finished it. No distortion of lower symmetry was looked for, except any that an order of spins or orbitals brings, so the crystal may be unstable against one.", "The values with spin–orbit coupling rest on a further run, with no atom moved and the spins started along c. All the others leave it out. With Pa to Cm we haven't tested the coupling's effect on the formation energy against measurement, and it can differ much between functionals and between programs.", "The hull is built from a list of measured and predicted phases of these elements, in the same method. Most of those were relaxed by a learned potential and then loosely by DFT, which in a few left the potential's cell as it was.", "In our tests the cohesive energies of Th to Cm missed by up to 1 eV per atom.", "The states at the Fermi level are averaged over about 0.1 eV.", "A label such as O1 counts that element's sites, in the structure's order.", "The formation energy is relative to fcc Ac, tetragonal Pa and O₂ molecules.", "Our list of phases has no other structure of this formula, so none was compared.", "Few compounds of Pa have been made, so a missing competing phase is likelier than usual.", "A partly filled 5f shell has several states in r²SCAN, and a calculation can end in one that is up to 0.1 eV per atom above the lowest, with another gap and another ranking of the magnetic orders.", "The moments on protactinium are the spins alone, without the orbital moment, which opposes the spin and is usually as large or larger. The real moments on protactinium, and their order, may be quite different, or they may vanish.", "Actinium and protactinium have no stable isotopes, so this crystal is radioactive.", "r²SCAN can give a metal moments that are too large, or that the real one lacks, and can choose the wrong order."], "caution": "Some of these results are doubtful; see the notes after them.", "structure": {"cell": {"a": 3.962, "c": 9.634}, "sites": [["Ac", "1a", 0, 0, 0], ["Pa", "2d", "1/3", "2/3", 0.3393], ["O", "2c", 0, 0, 0.2792], ["O", "2d", "1/3", "2/3", 0.1122], ["O", "2d", "1/3", "2/3", 0.5777]], "relaxed_in": "r²SCAN", "before_relaxation": {"source": "a calculated one from the Alexandria database", "space_group": "P-3m1", "cell": {"a": 3.968, "c": 9.674}, "sites": [["Ac", "1a", 0, 0, 0], ["Pa", "2d", "1/3", "2/3", 0.3392], ["O", "2c", 0, 0, 0.2786], ["O", "2d", "1/3", "2/3", 0.1119], ["O", "2d", "1/3", "2/3", 0.5774]]}}, "values": {"formation_energy_eV_per_atom": -3.907, "energy_above_hull_meV_per_atom": 0, "cohesive_energy_eV_per_atom": 7.61, "band_gap_eV": 0.0, "states_at_fermi_level_per_eV_per_atom": 0.32, "unenhanced_sommerfeld_coefficient_mJ_per_K2_per_mol_of_atoms": 0.75, "density_g_per_cm3": 9.95, "volume_Å3_per_atom": 14.55, "magnetic_order": "ferromagnetic", "kind_of_order_is_decided_in_this_method": false, "net_moment_μB_per_formula_unit": 1.0, "formation_energy_with_spin_orbit_eV_per_atom": -3.922, "band_gap_with_spin_orbit_eV": 0.0, "states_at_fermi_level_with_spin_orbit_per_eV_per_atom": 0.49, "dimensions_of_bonding": 3, "is_polar": false, "nearest_neighbours_Å": {"Pa–O": 2.19, "Ac–O": 2.53}, "neighbours": {"Ac": "8 O (6 at 2.53 and 2 at 2.69 Å) [AcO₈ cube]", "Pa": "8 O at 2.19 to 2.42 Å [PaO₈ cube]", "O1": "3 Pa at 2.36 Å and 1 Ac at 2.69 Å", "O2": "1 Pa at 2.19 Å and 3 Ac at 2.53 Å", "O3": "4 Pa (1 at 2.30 and 3 at 2.42 Å)"}, "shortest_distances_of_other_pairs_Å": {"Pa–Pa": 3.85, "Ac–Ac": 3.96, "Ac–Pa": 3.99}, "lowest_mixture_of_other_formulas": [{"formula": "AcPaO4", "space_group": "R-3m", "share_of_atoms": 0.583, "formation_energy_eV_per_atom": -3.942, "structure_is_from": "Alexandria"}, {"formula": "AcPa9O20", "space_group": "P-1", "share_of_atoms": 0.417, "formation_energy_eV_per_atom": -3.858, "structure_is_by_analogy": true}], "energy_above_that_mixture_meV_per_atom": 0}, "notes_on_the_results": {"notes": ["Through its 8 O, Ac shares edges with 6 Ac and 6 Pa. Through its 8 O, Pa shares edges with 3 Ac and 9 Pa.", "The relaxed crystal is itself among the listed phases, one from Alexandria.", "The magnetic order is undecided, since the lowest states are too close to rank with confidence.", "A distortion to a lower symmetry strains the crystal by up to 0.6% and shifts atoms by up to 0.02 Å, which is averaged out in the structure that is given. Before that averaging, Pa has 8 O at 2.19 to 2.43 Å.", "r²SCAN puts the filled 5f levels of protactinium too high and the empty ones too low, which can close a gap, and then makes its magnetic order unreliable. Such salts are usually insulators, so the real crystal may well have a gap."]}, "run_times": {"relaxation_and_ground_state": ["The learned potential PET-MAD, first guess at the structure, which DFT may not use (9 atoms): 18 s on 4 vCPUs (AMD EPYC).", "r²SCAN single point, 16 runs: from 13 s (9 atoms, 144 k-points, light settings) to 2.0 min (9 atoms, 200 k-points, spin-polarised, light settings) on 4 vCPUs (Intel Xeon), summing to 19 min.", "r²SCAN single point, 12 runs (spin-polarised): from 13 s (18 atoms, 72 k-points, light settings) to 3.5 min (18 atoms, 392 k-points) on 16 vCPUs, summing to 12 min.", "r²SCAN relaxation, 4 runs (spin-polarised): from 85 s (9 atoms, 720 k-points, 2 steps) to 4.1 min (9 atoms, 288 k-points, 13 steps) on 16 vCPUs, summing to 9.3 min.", "r²SCAN single point with band energies, 3 runs (9 atoms, 720 k-points, spin-polarised): from 79 s (bands at 46 k-points) to 1.9 min (bands at 447 k-points) on 16 vCPUs (Intel Xeon), summing to 4.7 min.", "r²SCAN single point with density of states (9 atoms, 144 k-points, 1,152-point k-mesh for the density of states, spin-polarised): 38 s on 16 vCPUs (Intel Xeon).", "r²SCAN+SOC single point with density of states (9 atoms, 144 k-points, 1,152-point k-mesh for the density of states): 3.5 min on 16 vCPUs (Intel Xeon).", "Together these used 9.2 vCPU-hours."]}}